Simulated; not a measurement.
{"formula": "Sr2YPtO6", "space_group": "Fm-3m", "property": "optical response and colour of a metal", "method": {"name": "r²SCAN", "program": "our DFT code", "known_error": "In our tests on 21 metals, its reflectance near 633 nm missed the measured one by 4 percentage points in the median, but by 19 to 28 in copper, TiN and AuAl₂, and in an earlier test by 38 in VN."}, "notes": ["The spectrum is that of independent particles, without local fields or spin–orbit coupling. The free electrons' damping isn't calculated, but taken as 0.1 eV. The transitions between bands are smeared by 0.1 eV, and their lifetimes, which would smooth peaks and dips, are left out.", "A reflectance is a flat surface's at normal incidence, and the colour is that of its mirror reflection in daylight. They and ε are means over polarisations. The film is free-standing and has that mean ε, and the sunlight is AM1.5G. The sphere is far smaller than the wavelength, and a value for a range is a mean over photon energy.", "These are the figures of the magnetic order that is given, and can change much with that order. The plasma energy and colour can be far off if the moments are false.", "The lowest plasmon is taken as the first energy at which ε₁ rises through zero with an ε₂ under 2, or under 5 if that zero is sharp. The strongest peak of energy loss can lie far higher.", "The remaining notes are on the crystal's structure and ground state.", "Without a U, r²SCAN can turn an insulating oxide or halide with moments into a metal.", "The magnetic orders were compared without spin–orbit coupling, which is strong on Pt, and can change which is lowest.", "r²SCAN can give a metal moments that are too large, or that the real one lacks, and can choose the wrong order."], "caution": "The crystal's structure or ground state is in some doubt; see the notes after the results.", "structure": {"cell": {"a": 8.238}, "sites": [["Sr", "8c", 0.25, 0.25, 0.25], ["Y", "4a", 0, 0, 0], ["Pt", "4b", 0.5, 0.5, 0.5], ["O", "24e", 0.263, 0, 0]], "relaxed_in": "r²SCAN", "starting_structure": "a calculated one from the Alexandria database"}, "values": {"unscreened_plasma_energy_of_free_electrons_eV": 1.94, "lowest_plasmon_eV": 0.98, "interband_onset_eV": null, "width_of_clear_window_above_plasmon_eV": 0.84, "reflectance_percent": {"450 nm": 12, "550 nm": 10, "633 nm": 12, "650 nm": 12}, "permittivity_at_633_nm": {"ε1": 3.7, "ε2": 1.3}, "interband_ε2": {"0.5 eV": 1.5, "0.75 eV": 0.31, "1 eV": 0.13, "1.25 eV": 0.1, "1.5 eV": 0.28, "2 eV": 1.2, "3 eV": 0.11, "5 eV": 3.0}, "colour_CIELAB": {"L*": 38, "a*": 4, "b*": -3, "C*": 6}, "sunlight_absorbed_by_an_opaque_piece_percent": 83, "daylight_through_a_10_nm_film_percent": 90, "absorption_of_a_small_sphere_in_water_um2_per_um3": {"400 to 700 nm": 2.8, "700 to 1350 nm": 2.1}, "mean_interband_ε2_from_800_to_2500_nm": 0.3}, "ground_state": {"method": "r²SCAN", "program": "our DFT code", "energy_above_hull_meV_per_atom": 33, "magnetic_order": "ferromagnetic"}, "repeats": [{"of": "a metal's optical spectrum", "report": ["Where the record gives no value, any figure that this repeat has for it isn't a value either.", "Optical spectrum by independent particles, in VASP with r²SCAN, on the structure that r²SCAN relaxed in our DFT code, without local fields or spin–orbit coupling. It takes from our DFT code what the highest bands add to ε₁. The free electrons' damping isn't calculated, but taken as 0.1 eV. VASP smears the transitions by 0.2 eV, against 0.1 in our DFT code, so more of the lowest ones' absorption can show at 0.5 eV.", "The free electrons' plasma energy is 1.83 eV. With the other transitions, the lowest plasmon lies at 0.94 eV, where the mean ε₁ rises through zero and ε₂, with the free electrons' part, is 0.63.", "The transitions between bands give a mean ε₂ of 2.8 at 0.5 eV, 0.22 at 1 eV, 0.98 at 2 eV, 0.11 at 3 eV and 3.0 at 5 eV. Up to 8 eV, it has peaks of 1.0 at 1.8 eV and 6.0 at 5.6 eV. It is already over 1 at 0.3 eV, the lowest energy that is looked at, so no onset is given. But it falls under 1 higher up. Counting only energies below 5 eV, it stays there longest from 1.96 eV, and that stretch ends at 4.62 eV. It stays under 1 from the plasmon up to 1.65 eV, which is a clear window of 0.71 eV.", "At 633 nm (1.96 eV) the mean ε is 3.5 + 1.0i, which carries no surface plasmon at this wavelength, so that the quality −ε₁/ε₂ counts as 0, and a flat surface reflects 10%, as a mean over polarisations.", "It reflects 12% at 450 nm, 10% at 550 nm and 10% at 650 nm. In daylight that is a lightness L* of 38, with a* = 2 (red is positive and green negative) and b* = −4 (yellow is positive and blue negative), for a chroma of 5.", "An opaque piece absorbs 83% of sunlight (AM1.5G), and a free film 10 nm thick would pass 90% of daylight.", "A sphere of it in water, far smaller than the wavelength, has a cross-section for absorption, in μm² for each μm³, of 2.5 from 400 to 700 nm and 3.1 from 700 to 1350 nm, as means over photon energy. Between 0.5 and 5 eV its most prominent peak is at 0.74 eV, where it is 63 and ε is −3.4 + 1.2i. The sphere's plasmon needs ε₁ near −3.5 and a small ε₂.", "From 800 to 2500 nm the transitions between bands give a mean ε₂ of 0.62. Within that range their ε₂ is 2.8 at 0.5 eV, 0.41 at 0.75 eV, 0.22 at 1 eV, 0.42 at 1.25 eV and 0.86 at 1.5 eV.", "These values are from the mean of the spectra on several k-meshes, whose plasma energies are 1.8, 1.8 and 1.8 eV."]}], "notes_on_the_results": {"notes": ["With the transitions between bands, the lowest plasmon lies at 0.98 eV, where the mean ε₁ rises through zero and ε₂, with the free electrons' part, is 0.53.", "Up to 8 eV, the mean ε₂ of the transitions between bands has local peaks of 1.2 at 2.0 eV and 6.7 at 5.6 eV. It is already over 1 at 0.3 eV, the lowest energy that is looked at, so no onset is given. But it falls under 1 higher up. Counting only energies below 5 eV, it stays there longest from 2.15 eV, and that stretch ends at 4.68 eV. It stays under 1 from the plasmon up to 1.82 eV, which is a clear window of 0.84 eV.", "Between 0.5 and 5 eV, a small sphere of it in water absorbs with its most prominent peak at 0.76 eV, where its cross-section for each volume is 70 μm² per μm³ and ε is −3.4 + 1.1i. The sphere's plasmon needs ε₁ near −3.5 and a small ε₂.", "The remaining notes are on the crystal's structure and ground state.", "The crystal lies 33 meV per atom above another structure of this formula, one from Alexandria in space group P2_1/c.", "The Pt ions lie on a symmetry axis and, by a rough count from the net moment, may have their d level partly filled. Uniform strains that split it led to no clearly lower state, but no run started from a Jahn–Teller distortion that alternates from ion to ion. So r²SCAN could have missed a gap that needs such a distortion, or an order of the orbitals or charges.", "Spin–orbit coupling takes the ground state's largest spin moment from 0.35 to 0.06 μB."]}, "run_times": {"this_property": ["Our DFT code, r²SCAN single point with independent-particle optics (10 atoms, 9×9×9 k-mesh, 107 bands, k·p interpolation between the k-points, spin-polarised): 1.9 min on 4 vCPUs (Intel Xeon)."]}}